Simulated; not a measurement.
{"formula": "Na2AmS3", "space_group": "C2/m", "property": "plasma frequency and Fermi velocity", "method": {"name": "r²SCAN", "program": "The DFT code and BoltzTraP2 26.3.1", "known_error": "In our tests on 28 metals, its plasma frequencies missed the measured ones by 13% in the median and were mostly too high, most of all in the magnets Fe and FeSn, at 1.7 and 2.6 times the measured."}, "notes": ["BoltzTraP2 interpolated the bands from 595 irreducible k-points. The sums over the Fermi surface are at 300 K, without spin–orbit coupling. The plasma frequency is Drude's, unscreened. All electrons are taken to have one mean free path λ, which isn't calculated. Correlations that make electrons heavier are left out.", "In reality an actinide's 5f bands are much changed by spin–orbit coupling and by correlation, which are left out, so these figures are only a rough guide wherever those bands reach the Fermi level.", "These are the figures of the magnetic order that is given, and can change much with that order.", "The remaining notes are on the crystal's structure and ground state.", "Nearly all the compounds of Am from which the hull is built are copies of like elements' compounds, so a missing competing phase is likelier than usual.", "A partly filled 5f shell has several states in r²SCAN, and a calculation can end in one that is up to 0.1 eV per atom above the lowest, with another gap and another ranking of the magnetic orders. In our tests against measurement, r²SCAN bound trivalent americium too weakly, by about 0.8 eV for each Am atom, and tetravalent by 0.4. So it can make americium divalent where it really isn't.", "The ground state's moments on americium are the spins alone, without the orbital moments that spin–orbit coupling brings. In trivalent americium, the usual kind, the orbital moment cancels the spin, so americium may really have no moment.", "r²SCAN puts the filled 5f levels of americium too high and the empty ones too low, which can close a gap, and then makes its magnetic order unreliable.", "r²SCAN can give a metal moments that are too large, or that the real one lacks, and can choose the wrong order."], "caution": "Some of these results are doubtful; see the notes after them.", "structure": {"cell": {"a": 6.985, "b": 12.087, "c": 6.931, "beta": 109.71}, "sites": [["Na", "2a", 0, 0, 0], ["Na", "2d", 0, 0.5, 0.5], ["Na", "4g", 0, 0.3398, 0], ["Am", "4h", 0, 0.1668, 0.5], ["S", "4i", 0.2235, 0, 0.7303], ["S", "8j", 0.2458, 0.1774, 0.2725]], "relaxed_in": "r²SCAN", "starting_structure": "a guess, made by putting other elements into another crystal's structure, with its cell estimated from like compounds, by learned potentials and a fit to DFT's volumes"}, "values": {"plasma_frequency_eV": 0.87, "rms_fermi_velocity_1e5_m_per_s": 1.61, "resistivity_times_mean_free_path_1e-16_ohm_m2": 112, "lowest_plasma_frequency_eV": 0.48, "highest_plasma_frequency_eV": 1.05, "resistivity_times_mean_free_path_along_best_axis_1e-16_ohm_m2": 77.5, "resistivity_times_mean_free_path_along_worst_axis_1e-16_ohm_m2": 299, "spin_polarisation_of_current_percent": 100}, "ground_state": {"method": "r²SCAN", "program": "dft", "energy_above_hull_meV_per_atom": 28, "magnetic_order": "ferromagnetic", "kind_of_order_is_decided_in_this_method": false}, "notes_on_the_results": {"notes": ["The plasma frequency is 1.05 eV along b, 0.95 at 3° from a and 0.48 at 3° from the normal to the ab plane, with a root mean square of 0.87.", "The resistivity times λ is 77.5 × 10⁻¹⁶ Ω m² along b, 95.7 at 3° from a and 299 at 3° from the normal to the ab plane, with a harmonic mean of 112.", "The mean plasma frequency is 0.87 eV for the majority spin and 0.00 eV for the minority spin, which add in squares. In these sums the two spins have 0.26 and 0.00 states per eV and atom. With one relaxation time, the current's spin polarisation is 100%, in favour of the majority spin.", "In this method it has few carriers, whose number rests on a slight overlap of the bands, so these figures are only rough.", "The remaining notes are on the crystal's structure and ground state.", "The magnetic order is undecided, since the lowest states are too close to rank with confidence."]}, "run_times": {"this_property": ["r²SCAN single point with band energies, 5 runs (12 atoms, 288 k-points, spin-polarised): from 31 s (bands at 88 k-points) to 59 s (bands at 595 k-points) on 16 vCPUs (AMD EPYC), summing to 3.7 min.", "BoltzTraP2, band interpolation and Boltzmann transport, 3 runs (12 atoms, 7 bands): from 3 s (88 irreducible k-points) to 4 s (595 irreducible k-points) on 4 vCPUs (AMD EPYC), summing to 10 s.", "Together these used 60 vCPU-minutes."]}}